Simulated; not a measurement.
{"subject": "A step of wet etching: the Ge–Si bond of Ge(OH)₃–SiH₃, attacked in water by OH⁻, with 3 further water molecules", "context": "The cluster is a free molecule that stands for one site of SiGe, with no lattice to hold it. The etchant is met in TMAH, KOH and ammonia baths. Clusters and etchants are crossed systematically, so this needn't be a workable etch, and one step's rate isn't a film's etch rate.", "cluster_smiles": "[OH][Ge:1]([OH])([OH])[SiH3:2]", "etchant_smiles": "[OH-:3]", "numbered_atoms": "1 is the centre, 2 leaves it, and 3 or an atom like it attacks. Protons on N, O, S and halogens are free to move, so the names are of the starting forms.", "total_charge": -1, "method": {"search": "A learned potential (OrbMol-v2), with a correction for the solvent that we fitted to DFT, searched at random for the complexes, intermediates and saddles, with protons passing directly or by way of the other molecules. It kept only paths on which the named etchant breaks the named bond, though a water may bind the centre too, and which leave the cluster's other bonds whole. So an attack by another of the molecules, on another bond or on a capping group may be faster. Most of that search ran on a quicker network that we taught to copy the potential, which then refined the lowest. All structures are closed shells, so no path by way of radicals, or of the solid's own electrons and holes, was searched.", "structures_and_vibrations": "B3LYP-D4 in PySCF, in a C-PCM continuum of water with SMD's radii (but at least 2 Å for metals), then converged the lowest candidates, followed each saddle downhill to both its ends by relaxations in short steps, and gave the vibrations, by differences of its forces. Its basis is def2-SVP on H to F, and def2-TZVP on heavier atoms without the main groups' f functions, with diffuse functions on N, chalcogens and halogens. Every structure, vibration and energy here is from DFT or beyond. ", "energies": "Final energies are single points by PySCF, in the def2-TZVPD basis with density fitting, in SMD's continuum of water at 25 °C, with SMD18's radii for Br and I and at least 2 Å for each metal. Elements past Kr have def2's scalar-relativistic core potentials, and there is no other relativity, no spin–orbit coupling and no counterpoise correction. The second continuum is C-PCM, with 1.2 times the van der Waals radii (1.32 Å for H, and at least 2.4 Å for metals) and no surface tensions. The values in a vacuum are on the same structures. There most ions with two or more negative charges don't bind their last electrons, which only the basis holds in. CCSD(T) is a composite estimate of its basis limit in a vacuum, with ωB97M-V's solvation energy added: Hartree–Fock in quadruple zeta, MP2's correlation extrapolated from triple and quadruple zeta (both by PySCF), and Psi4's DLPNO-CCSD(T) less its local MP2 in triple zeta, with its normal cut-offs, but for a tight one on pairs and looser ones on triples. The bases are jun-cc-pV(n+d)Z for H, B to F and Al to Cl, cc-pwCVnZ for the d block, and aug-cc-pwCVnZ less its highest diffuse shell for the heavier p block, with core potentials from Cu on. The d block's outer cores and the heavier p block's d shells are correlated, and other cores are frozen. On 14 small reactions of ours, the local approximation was 0.014 eV (0.6% of their mean size) from canonical CCSD(T) on average, and at most 0.04 eV (3%), and bound every complex a little too weakly.", "charges_and_bond_orders": "Charges, Wiberg's bond orders (both in intrinsic atomic orbitals) and frontier levels are ωB97M-V's in SMD. Atoms are numbered by their lines in that point's own structure, and angles are in degrees.", "free_energies": "A free energy adds to each method's energy the zero-point and thermal terms of a rigid rotor and harmonic oscillator, with Grimme's free-rotor entropy for soft modes, at 1 mol/L. Each state is the lowest arrangement that was found for it, with no symmetry number or entropy of conformers, so values are for one bond. Changes of conformer and of hydrogen bonds, the moves of protons away from an intermediate's centre or within the reactants' and products' complexes, and a metal's uptake of water are all taken to be fast.", "barriers_and_rates": "The barrier is the largest rise in free energy along the path, from the separate reactants, their complex, or any intermediate that is reached before that rise's top. B3LYP-D4, with estimated thermal terms, judges which minima off the path are so reached. But where such a minimum seemed deep enough to raise the barrier, and its way in lay within about 30 kJ/mol of that top, ωB97M-V at 25 °C settles it for all methods. Every method's barrier is along the path that is lowest by ωB97M-V, which needn't be its own lowest. Rates are Eyring's, with no tunnelling or recrossing. The continuum is that of pure water at 25 °C at every temperature, which is a rough stand-in for a hot or concentrated bath, and its own entropy is counted in the energy. Bringing molecules together costs a gas's entropy here, so a barrier from the separate reactants probably grows too fast with temperature, by roughly 15 kJ/mol in 100 K, and these rates give no reliable activation energy."}, "known_errors": "These calculations missed their check against measurements, in every method. On 31 measured rates of molecules in water, ωB97M-V's barriers are 13 kJ/mol (17%) off on average, which is over a hundredfold in rate. It orders 49 of 53 clearly different pairs of molecules' rates rightly, but its differences are about as far off as the measured ones are large. Against 19 etch rates of Si, Ge and their compounds, each taken as one site's barrier, it's 27 kJ/mol (30%) off, and orders only 16 of 21 clear pairs rightly, so it doesn't predict selectivities. Its 22 activation energies are 30 kJ/mol (51%) too low on average. No molecule tested an oxidation, fluoride's attack on Si, or any bond of Si or Ge but Si–O, and nothing tested HfO₂, ZrO₂, a low-k film or any III–V compound but AlN. For bonds of Ge, ωB97M-V rightly makes SiGe slower than Si in TMAH, but with a barrier 40 kJ/mol (46%) too high. That of Ge in H₂O₂ is 57 (83%) too high, which wrongly makes it slower than Si there, though it really etches far faster. Water's own path also runs in such a bath, so a barrier above water's doesn't mean that this etchant slows the step. In our own tests, three new searches in place of the one, with an earlier and less thorough way of following them up, moved 102 barriers by 4 kJ/mol (6%) on average, 13 of them by over 10, and by at most 26. Converging and vibrating the structures again in a triple-zeta basis on every atom moved 21 smaller cases' barriers by 1.2 kJ/mol (1.4%) on average, and by at most 4. The forces leave out the grid's response. Adding it, on a finer grid, moved 34 structures' free energies by 0.3 kJ/mol on average (0.4% of a typical barrier), and by at most 3.", "separate_reactants": {"about": "The zero of every level is the cluster alone at 1 mol/L, and the etchant together with its waters at 1 mol/L, each in the continuum.", "cluster": {"centre": "Ge2", "centre's_charge": 1.35, "centre's_neighbours": [{"atoms": "Ge2–Si5", "group": "SiH₃, which leaves", "length_ang": 2.4, "bond_order": 0.9, "charge": 0.41}, {"atoms": "Ge2–O1", "group": "OH", "length_ang": 1.802, "bond_order": 0.75, "charge": -0.89, "hydrogen_bonds_accepted": 0, "angle_from_the_leaving_atom": 115}, {"atoms": "Ge2–O3", "group": "OH", "length_ang": 1.795, "bond_order": 0.76, "charge": -0.88, "hydrogen_bonds_accepted": 0, "angle_from_the_leaving_atom": 117}, {"atoms": "Ge2–O4", "group": "OH", "length_ang": 1.808, "bond_order": 0.73, "charge": -0.89, "hydrogen_bonds_accepted": 0, "angle_from_the_leaving_atom": 114}], "highest_filled_eV": -10.209, "lowest_empty_eV": 0.716}, "etchant_with_its_waters": {"molecules": "OH⁻ + 3 H₂O", "highest_filled_eV": -9.85}}, "mechanism": "associative: the centre takes a new group, and the bond breaks afterwards", "lowest_path_found": [{"point": "the reactants' complex", "molecules": "GeSiH₅O₃⁻ + 4 H₂O", "free_energy_at_25_C_kJ_per_mol": {"ωB97M-V": 7.7, "PBE0-D3(BJ)": 5.9, "r²SCAN-D4": -0.9, "LC-ωPBE-D3(BJ)": 14.2, "CCSD(T)": 6.3, "ωB97M-V in C-PCM": 0.0}, "energy_without_thermal_terms_by_ωB97M-V_kJ_per_mol": -72.3, "centre": "Ge2", "centre's_charge": 1.28, "centre's_neighbours": [{"atoms": "Ge2–Si5", "group": "SiH₃, which leaves", "length_ang": 2.397, "bond_order": 0.91, "charge": 0.39}, {"atoms": "Ge2–O1", "group": "OH", "length_ang": 1.847, "bond_order": 0.65, "charge": -0.87, "hydrogen_bonds_accepted": 1, "angle_from_the_leaving_atom": 110}, {"atoms": "Ge2–O3", "group": "OH", "length_ang": 1.821, "bond_order": 0.73, "charge": -0.92, "hydrogen_bonds_accepted": 0, "angle_from_the_leaving_atom": 106}, {"atoms": "Ge2–O4", "group": "O", "length_ang": 1.736, "bond_order": 0.99, "charge": -1.03, "hydrogen_bonds_accepted": 2, "angle_from_the_leaving_atom": 118}]}, {"point": "saddle 1", "what": "Between the two ends of its descents, Ge2–O6 forms.", "unstable_mode_per_cm": "72i", "that_mode_mostly_changes": ["Ge2–O6"], "free_energy_at_25_C_kJ_per_mol": {"ωB97M-V": 25.5, "PBE0-D3(BJ)": 29.1, "r²SCAN-D4": 21.8, "LC-ωPBE-D3(BJ)": 31.0, "CCSD(T)": 32.3, "ωB97M-V in C-PCM": 17.8}, "energy_without_thermal_terms_by_ωB97M-V_kJ_per_mol": -43.1, "centre": "Ge2", "centre's_charge": 1.31, "centre's_neighbours": [{"atoms": "Ge2–Si5", "group": "SiH₃, which leaves", "length_ang": 2.379, "bond_order": 0.92, "charge": 0.42}, {"atoms": "Ge2–O1", "group": "OH", "length_ang": 1.799, "bond_order": 0.76, "charge": -0.91, "hydrogen_bonds_accepted": 0, "angle_from_the_leaving_atom": 119}, {"atoms": "Ge2–O3", "group": "OH", "length_ang": 1.809, "bond_order": 0.73, "charge": -0.91, "hydrogen_bonds_accepted": 0, "angle_from_the_leaving_atom": 119}, {"atoms": "Ge2–O4", "group": "OH", "length_ang": 1.826, "bond_order": 0.72, "charge": -0.91, "hydrogen_bonds_accepted": 0, "angle_from_the_leaving_atom": 107}, {"atoms": "Ge2–O6", "group": "OH", "length_ang": 2.743, "bond_order": 0.1, "charge": -0.93, "hydrogen_bonds_accepted": 3, "angle_from_the_leaving_atom": 73}]}, {"point": "intermediate 1", "what": "an adduct", "molecules": "GeSiH₇O₄⁻ + 3 H₂O", "free_energy_at_25_C_kJ_per_mol": {"ωB97M-V": 8.5, "PBE0-D3(BJ)": 17.8, "r²SCAN-D4": 7.4, "LC-ωPBE-D3(BJ)": 18.9, "CCSD(T)": 20.9, "ωB97M-V in C-PCM": 1.7}, "energy_without_thermal_terms_by_ωB97M-V_kJ_per_mol": -72.9, "centre": "Ge2", "centre's_charge": 1.31, "centre's_neighbours": [{"atoms": "Ge2–Si5", "group": "SiH₃, which leaves", "length_ang": 2.407, "bond_order": 0.89, "charge": 0.35}, {"atoms": "Ge2–O1", "group": "OH", "length_ang": 1.832, "bond_order": 0.7, "charge": -0.9, "hydrogen_bonds_accepted": 0, "angle_from_the_leaving_atom": 119}, {"atoms": "Ge2–O3", "group": "OH", "length_ang": 1.849, "bond_order": 0.66, "charge": -0.86, "hydrogen_bonds_accepted": 1, "angle_from_the_leaving_atom": 129}, {"atoms": "Ge2–O4", "group": "OH", "length_ang": 1.978, "bond_order": 0.49, "charge": -0.92, "hydrogen_bonds_accepted": 1, "angle_from_the_leaving_atom": 93}, {"atoms": "Ge2–O9", "group": "OH", "length_ang": 1.937, "bond_order": 0.54, "charge": -0.9, "hydrogen_bonds_accepted": 1, "angle_from_the_leaving_atom": 91}]}, {"point": "saddle 2", "what": "Between the two ends of its descents, Ge2–Si5 breaks.", "unstable_mode_per_cm": "65i", "that_mode_mostly_changes": ["Ge2–Si5"], "free_energy_at_25_C_kJ_per_mol": {"ωB97M-V": 77.2, "PBE0-D3(BJ)": 78.0, "r²SCAN-D4": 77.4, "LC-ωPBE-D3(BJ)": 94.6, "CCSD(T)": 84.9, "ωB97M-V in C-PCM": 60.2}, "energy_without_thermal_terms_by_ωB97M-V_kJ_per_mol": 9.7, "centre": "Ge2", "centre's_charge": 1.73, "centre's_neighbours": [{"atoms": "Ge2–Si5", "group": "SiH₃, which leaves", "length_ang": 3.548, "bond_order": 0.11, "charge": -0.3}, {"atoms": "Ge2–O1", "group": "OH", "length_ang": 1.763, "bond_order": 0.81, "charge": -0.9, "hydrogen_bonds_accepted": 0, "angle_from_the_leaving_atom": 179}, {"atoms": "Ge2–O3", "group": "OH", "length_ang": 1.797, "bond_order": 0.71, "charge": -0.84, "hydrogen_bonds_accepted": 1, "angle_from_the_leaving_atom": 75}, {"atoms": "Ge2–O4", "group": "OH", "length_ang": 1.782, "bond_order": 0.77, "charge": -0.86, "hydrogen_bonds_accepted": 0, "angle_from_the_leaving_atom": 79}, {"atoms": "Ge2–O7", "group": "OH", "length_ang": 1.795, "bond_order": 0.72, "charge": -0.85, "hydrogen_bonds_accepted": 1, "angle_from_the_leaving_atom": 72}]}, {"point": "intermediate 2", "what": "an intermediate with the bond broken and a new group on the centre", "molecules": "GeH₄O₄ + SiH₃⁻ + 3 H₂O", "free_energy_at_25_C_kJ_per_mol": {"ωB97M-V": 73.0, "PBE0-D3(BJ)": 73.5, "r²SCAN-D4": 70.1, "LC-ωPBE-D3(BJ)": 90.1, "CCSD(T)": 78.8, "ωB97M-V in C-PCM": 62.6}, "energy_without_thermal_terms_by_ωB97M-V_kJ_per_mol": 3.5, "centre": "Ge2", "centre's_charge": 1.76, "centre's_neighbours": [{"atoms": "Ge2–Si5", "group": "SiH₃, which leaves", "length_ang": 4.202, "bond_order": 0, "charge": -0.26}, {"atoms": "Ge2–O1", "group": "OH", "length_ang": 1.775, "bond_order": 0.78, "charge": -0.9, "hydrogen_bonds_accepted": 0, "angle_from_the_leaving_atom": 75}, {"atoms": "Ge2–O3", "group": "OH", "length_ang": 1.768, "bond_order": 0.8, "charge": -0.9, "hydrogen_bonds_accepted": 0, "angle_from_the_leaving_atom": 154}, {"atoms": "Ge2–O4", "group": "OH", "length_ang": 1.781, "bond_order": 0.77, "charge": -0.88, "hydrogen_bonds_accepted": 0, "angle_from_the_leaving_atom": 99}, {"atoms": "Ge2–O6", "group": "OH", "length_ang": 1.782, "bond_order": 0.76, "charge": -0.87, "hydrogen_bonds_accepted": 1, "angle_from_the_leaving_atom": 47}]}, {"point": "saddle 3", "what": "Between the two ends of its descents, H16 moves from O6 to Si5.", "unstable_mode_per_cm": "1030i", "that_mode_mostly_changes": ["O6–H16", "Si5–H16"], "free_energy_at_25_C_kJ_per_mol": {"ωB97M-V": 80.9, "PBE0-D3(BJ)": 77.8, "r²SCAN-D4": 68.0, "LC-ωPBE-D3(BJ)": 94.1, "CCSD(T)": 86.6, "ωB97M-V in C-PCM": 70.6}, "energy_without_thermal_terms_by_ωB97M-V_kJ_per_mol": 19.0, "centre": "Ge2", "centre's_charge": 1.74, "centre's_neighbours": [{"atoms": "Ge2–Si5", "group": "SiH₃, which leaves", "length_ang": 4.135, "bond_order": 0, "charge": -0.04}, {"atoms": "Ge2–O1", "group": "OH", "length_ang": 1.787, "bond_order": 0.76, "charge": -0.88, "hydrogen_bonds_accepted": 0, "angle_from_the_leaving_atom": 123}, {"atoms": "Ge2–O3", "group": "OH", "length_ang": 1.781, "bond_order": 0.76, "charge": -0.91, "hydrogen_bonds_accepted": 0, "angle_from_the_leaving_atom": 71}, {"atoms": "Ge2–O4", "group": "OH", "length_ang": 1.789, "bond_order": 0.75, "charge": -0.91, "hydrogen_bonds_accepted": 0, "angle_from_the_leaving_atom": 130}, {"atoms": "Ge2–O6", "group": "OH", "length_ang": 1.757, "bond_order": 0.84, "charge": -0.93, "hydrogen_bonds_accepted": 1, "angle_from_the_leaving_atom": 42}], "other_changing_bonds": [{"atoms": "Si5–H16", "length_ang": 1.878, "bond_order": 0.5}, {"atoms": "O6–H16", "length_ang": 1.195, "bond_order": 0.43}]}, {"point": "the products' complex", "molecules": "GeH₃O₄⁻ + SiH₄ + 3 H₂O", "free_energy_at_25_C_kJ_per_mol": {"ωB97M-V": -26.8, "PBE0-D3(BJ)": -12.0, "r²SCAN-D4": -25.6, "LC-ωPBE-D3(BJ)": -18.9, "CCSD(T)": -25.9, "ωB97M-V in C-PCM": -29.9}, "energy_without_thermal_terms_by_ωB97M-V_kJ_per_mol": -81.1, "centre": "Ge2", "centre's_charge": 1.71, "centre's_neighbours": [{"atoms": "Ge2–Si5", "group": "SiH₄, which leaves", "length_ang": 4.188, "bond_order": 0, "charge": 0.57}, {"atoms": "Ge2–O1", "group": "OH", "length_ang": 1.787, "bond_order": 0.74, "charge": -0.91, "hydrogen_bonds_accepted": 0}, {"atoms": "Ge2–O3", "group": "OH", "length_ang": 1.809, "bond_order": 0.71, "charge": -0.9, "hydrogen_bonds_accepted": 0}, {"atoms": "Ge2–O4", "group": "OH", "length_ang": 1.803, "bond_order": 0.72, "charge": -0.9, "hydrogen_bonds_accepted": 0}, {"atoms": "Ge2–O6", "group": "O", "length_ang": 1.717, "bond_order": 1.01, "charge": -1.03, "hydrogen_bonds_accepted": 2}], "imaginary_modes_counted_as_real_per_cm": ["22i"]}], "barrier": {"at_25_C_kJ_per_mol": {"ωB97M-V": 80.9, "PBE0-D3(BJ)": 78.0, "r²SCAN-D4": 78.2, "LC-ωPBE-D3(BJ)": 94.6, "CCSD(T)": 86.6, "ωB97M-V in C-PCM": 70.6}, "range_over_the_methods_kJ_per_mol": 24.0, "that_range_as_percent_of_ωB97M-V's_barrier": 30, "by_ωB97M-V_it_runs": "from the separate reactants to saddle 3", "its_parts_by_ωB97M-V_kJ_per_mol": {"energy_in_a_vacuum": -71.8, "the_continuum": 90.8, "zero_point_energy": 2.9, "thermal_enthalpy": -4.4, "minus_T_times_entropy": 63.4}, "the_same_rise_by_the_structures'_B3LYP-D4_kJ_per_mol": 93.1}, "rates": [{"celsius": 25, "barrier_by_ωB97M-V_kJ_per_mol": 80.9, "log10_of_the_rate_per_second_with_1_mol_per_L_of_etchant": {"ωB97M-V": -1.4, "PBE0-D3(BJ)": -0.9, "r²SCAN-D4": -0.9, "LC-ωPBE-D3(BJ)": -3.8, "CCSD(T)": -2.4, "ωB97M-V in C-PCM": 0.4}, "log10_of_the_dilute_rate_constant_from_the_separate_reactants_by_ωB97M-V_L_per_mol_s": -1.4}, {"celsius": 80, "barrier_by_ωB97M-V_kJ_per_mol": 92.3, "log10_of_the_rate_per_second_with_1_mol_per_L_of_etchant": {"ωB97M-V": -0.8, "PBE0-D3(BJ)": -0.3, "r²SCAN-D4": -0.1, "LC-ωPBE-D3(BJ)": -2.7, "CCSD(T)": -1.6, "ωB97M-V in C-PCM": 0.7}}], "net_reaction": {"about": "That bond's reaction with the neutral reagent, between separate molecules in the continuum with no explicit water, each at 1 mol/L but for water, which is pure. Against eight measured equilibria, ωB97M-V's net reactions are 28 kJ/mol (109%) too favourable for the four in which HF replaces a borate's OH, and 6 (47%) off on average for the rest.", "smiles": "O + [OH][Ge]([OH])([OH])[SiH3] >> [OH][Ge]([OH])([OH])[OH] + [SiH4]", "free_energy_at_25_C_kJ_per_mol": {"ωB97M-V": -31.9, "PBE0-D3(BJ)": -18.5, "r²SCAN-D4": -29.5, "LC-ωPBE-D3(BJ)": -26.4, "CCSD(T)": -27.9, "ωB97M-V in C-PCM": -35.8}, "energy_without_thermal_terms_by_ωB97M-V_kJ_per_mol": -16.1}, "starts_in_the_search": 8056, "series": ["Ge–SiH₃, with OH or SiH₃ on the centre, in which what changes is the number of SiH₃ groups on the centre", "Ge–SiH₃, with H or OH on the centre, in which what changes is the number of OH groups on the centre", "Ge–SiH₃, with OH or F on the centre, in which what changes is the number of F groups on the centre", "M(OH)₃–M′H₃, in which what changes is the elements M and M′", "Ge(OH)₃–SiH₃ with each etchant"], "structures_ang": {"the separate cluster": ["O -1.385 -1.308 1.090", "Ge -0.523 0.125 0.419", "O -1.978 1.059 -0.066", "O 0.119 1.086 1.810", "Si 1.091 -0.348 -1.293", "H -0.780 -2.038 1.298", "H -1.753 1.912 -0.469", "H 1.022 0.824 2.055", "H 0.416 -1.147 -2.342", "H 2.199 -1.111 -0.672", "H 1.572 0.945 -1.831"], "the reactants' complex": ["O 1.957 0.231 0.512", "Ge 0.493 -0.870 0.750", "O -0.569 0.042 1.914", "O -0.231 -1.011 -0.821", "Si 1.143 -2.887 1.870", "O -2.552 0.169 -1.117", "O 0.984 2.465 -0.825", "O 0.455 0.577 -2.796", "O -1.516 2.242 0.422", "H 2.435 0.380 1.344", "H -0.928 0.856 1.486", "H -0.364 0.703 -3.298", "H 2.066 -3.649 0.994", "H 1.827 -2.559 3.146", "H -0.064 -3.705 2.149", "H -3.220 -0.321 -0.617", "H 1.418 1.782 -0.264", "H 0.775 1.950 -1.640", "H -1.687 -0.339 -0.976", "H 0.205 -0.053 -2.044", "H -1.975 1.593 -0.161", "H -0.653 2.405 -0.029"], "saddle 1": ["O 1.621 -0.898 0.258", "Ge 1.360 0.851 0.588", "O 1.771 1.709 -0.950", "O 2.799 1.318 1.609", "Si -0.589 1.519 1.777", "O -0.745 0.620 -1.156", "O -2.275 -1.287 -0.437", "O -0.433 -2.527 1.068", "O 0.274 -0.745 -3.153", "H 0.880 -1.470 0.581", "H 0.979 1.533 -1.499", "H 3.640 1.076 1.189", "H -1.194 2.678 1.084", "H -0.201 1.932 3.153", "H -1.537 0.389 1.868", "H -1.285 1.397 -1.357", "H 1.067 -1.136 -2.758", "H -2.480 -1.787 -1.240", "H -0.668 -2.368 1.995", "H -1.172 -2.117 0.538", "H -1.682 -0.494 -0.749", "H -0.130 -0.193 -2.408"], "intermediate 1": ["O 0.529 -2.929 -0.582", "Ge 0.205 -1.177 -0.153", "O -1.591 -0.866 0.155", "O 0.288 -1.535 1.791", "Si 2.046 0.372 -0.081", "O -0.375 0.969 2.796", "O -0.422 1.935 -2.208", "O -1.710 1.879 0.320", "O -0.119 -0.744 -2.013", "H 0.648 -3.437 0.236", "H -1.795 -1.131 1.066", "H 1.185 -1.772 2.069", "H 1.582 1.723 0.319", "H 2.721 0.474 -1.401", "H 3.036 -0.099 0.924", "H -0.748 1.388 1.996", "H -1.047 2.140 -2.918", "H -0.344 0.939 -2.208", "H -1.240 2.089 -0.517", "H -1.801 0.898 0.260", "H -0.920 -1.177 -2.347", "H -0.128 0.059 2.496"], "saddle 2": ["O 0.929 -2.174 0.173", "Ge -0.119 -1.018 -0.649", "O 0.938 0.351 -1.135", "O -0.715 -1.984 -2.022", "Si -2.274 1.298 -2.255", "O -0.466 0.118 3.043", "O -1.391 -0.529 0.518", "O 2.883 1.127 0.671", "O 2.007 -0.929 2.325", "H 1.354 -1.773 0.981", "H 0.368 1.063 -1.486", "H -1.359 -1.463 -2.532", "H -1.563 2.442 -2.965", "H -3.513 2.063 -1.815", "H -2.869 0.631 -3.489", "H -0.965 -0.404 3.689", "H 1.170 -0.556 2.690", "H -1.921 0.144 0.028", "H -0.876 -0.095 2.171", "H 2.225 0.895 -0.026", "H 2.409 -0.180 1.824", "H 3.748 0.973 0.262"], "intermediate 2": ["O -0.796 -1.460 1.240", "Ge 0.631 -1.689 0.208", "O 2.149 -1.731 1.112", "O 0.570 -3.340 -0.457", "Si -2.207 0.129 -2.301", "O 0.737 -0.420 -1.038", "O -1.610 1.152 1.180", "O 2.638 0.726 2.192", "O 0.949 1.917 0.380", "H -1.101 -0.513 1.248", "H 2.363 -0.853 1.524", "H -0.241 -3.501 -0.967", "H -2.541 0.990 -3.514", "H -3.262 -0.949 -2.527", "H -3.013 0.946 -1.282", "H -0.167 -0.284 -1.511", "H 0.945 1.166 -0.264", "H -2.111 1.148 0.343", "H 2.104 1.273 1.567", "H 3.555 1.010 2.057", "H -0.752 1.571 0.942", "H 1.161 2.713 -0.131"], "saddle 3": ["O -2.146 -1.582 2.477", "Ge -1.122 -1.070 1.105", "O 0.475 -1.663 1.625", "O -1.699 -1.992 -0.314", "Si 1.489 2.129 1.343", "O -1.155 0.661 0.805", "O -0.018 -1.006 -2.300", "O -1.160 1.387 -1.790", "O 2.101 -1.055 -0.513", "H -3.031 -1.183 2.445", "H 1.139 -1.486 0.910", "H -1.163 -1.754 -1.108", "H 2.152 2.048 2.702", "H 2.620 1.601 0.474", "H 1.621 3.610 1.058", "H -0.141 1.237 1.070", "H 2.323 -0.125 -0.333", "H 0.046 -1.253 -3.235", "H -1.237 1.145 -0.826", "H -2.072 1.469 -2.107", "H -0.427 -0.101 -2.275", "H 1.404 -1.017 -1.211"], "the products' complex": ["O -1.073 -0.786 1.274", "Ge 0.582 -1.356 0.912", "O 1.387 -1.801 2.468", "O 0.170 -2.882 0.046", "Si -1.979 0.535 -1.809", "O 1.619 -0.285 0.059", "O 1.861 -0.621 -2.555", "O -0.981 1.868 1.986", "O 1.291 2.254 0.546", "H -1.073 0.161 1.562", "H 0.824 -2.378 3.009", "H 0.966 -3.353 -0.246", "H -1.041 1.503 -1.198", "H -2.411 1.051 -3.134", "H -3.175 0.372 -0.947", "H -1.310 -0.773 -1.999", "H 1.428 1.271 0.333", "H 1.028 -1.008 -2.860", "H -0.147 2.092 1.494", "H -0.761 1.983 2.922", "H 1.740 -0.512 -1.563", "H 1.054 2.665 -0.298"]}, "run_times": ["search by a learned potential (OrbMol-v2) plus a model of solvation, 3 runs (11 to 22 atoms): 84 to 1,259 s each on 16 vCPUs (AMD EPYC).", "convergence of saddles, with the descents to their ends, by B3LYP-D4 in C-PCM water, in PySCF, 3 runs (22 atoms): 440 to 681 s each on 8 vCPUs (AMD EPYC).", "relaxation of the lowest candidates by B3LYP-D4 in C-PCM water, in PySCF, 4 runs (22 atoms): 282 to 346 s each on 8 vCPUs (AMD EPYC).", "vibrations by B3LYP-D4 in C-PCM water, in PySCF, 7 runs (22 atoms): 455 to 792 s each on 16 vCPUs (AMD EPYC, Intel Xeon).", "relaxation of the lowest candidates by B3LYP-D4 in C-PCM water, in PySCF, 5 runs (3 to 11 atoms): 15 to 108 s each on 4 vCPUs (AMD EPYC, Intel Xeon).", "vibrations by B3LYP-D4 in C-PCM water, in PySCF, 5 runs (3 to 11 atoms): 7 to 236 s each on 4 vCPUs (AMD EPYC).", "search by a learned potential (OrbMol-v2) plus a model of solvation, 3 runs (3 to 9 atoms): 10 to 198 s each on 4 vCPUs (AMD EPYC, Intel Xeon).", "def2-TZVPD single points in PySCF, in four functionals in SMD water, and in ωB97M-V also in C-PCM and a vacuum, 12 runs (3 to 22 atoms): 18 to 656 s each on 4 vCPUs (AMD EPYC, Intel Xeon)."]}